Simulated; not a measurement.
{"formula": "Ce2Ir3Si5", "space_group": "Ibam", "property": "magnetic ordering temperature, exchange couplings and magnons", "method": {"name": "r²SCAN linear response, with a classical Monte Carlo", "program": "The DFT code and UppASD 6.0.2"}, "notes": ["The spins are turned slightly, with all the electrons free to relax, and the energy is mapped on E = −Σ J e·e over pairs of unit vectors, so a positive J favours parallel spins.", "The response is on a k-mesh of 375 points, with 212 empty bands and a smearing of 0.1 eV.", "The Curie–Weiss temperature is much rougher than an ordering temperature, and can have the wrong sign where couplings compete.", "The remaining notes are on the crystal's structure and ground state.", "r²SCAN leaves the 4f electron of trivalent Ce at the Fermi level, which can make an insulator a metal. A partly filled 4f shell has several states in r²SCAN, and a calculation can end in one that is up to 0.1 eV per atom above the lowest.", "r²SCAN can give a metal moments that are too large, or that the real one lacks, and can choose the wrong order."], "caution": "Some of these results are doubtful; see the notes after them.", "values": {"neel_temperature_K": null}, "structure": {"cell": {"a": 10.005, "b": 11.546, "c": 5.892}, "sites": [["Ce", "8j", 0.2304, 0.3698, 0], ["Ir", "4a", 0, 0, 0.25], ["Ir", "8j", 0.1146, 0.6391, 0], ["Si", "4b", 0.5, 0, 0.25], ["Si", "8g", 0, 0.2283, 0.25], ["Si", "8j", 0.1515, 0.1076, 0]], "relaxed_in": "r²SCAN", "starting_structure": "a calculated one from the Materials Project"}, "measured": ["Measurements find no magnetic order, down to 1.6 K, by susceptibility and heat capacity, on a polycrystal (Singh et al., Physical Review B, 2004)."], "ground_state": {"method": "r²SCAN", "program": "dft", "energy_above_hull_meV_per_atom": 0, "magnetic_order": "antiferromagnetic"}, "notes_on_the_results": {"notes": ["Because of the f moments of Ce, none of the figures below is given as a value.", "In this calculation it is a metal. Its spins are Ce 0.62 μB, with what they induce around them. Spin–orbit coupling is left out, and the functional describes the f moments of Ce badly, so what follows may be far from the truth.", "The chief couplings in meV, each with the first atom's number of such neighbours and how their spins lie: Ce–Ce −2.11 (2 at 4.06 Å, opposed), −1.30 (2 at 4.21 Å, parallel), −0.33 (2 at 5.47 Å, opposed), −2.36 (1 at 5.50 Å, opposed), −0.72 (2 at 5.79 Å, opposed), −1.05 (2 at 6.15 Å, opposed). They are chosen by strength, number and nearness, and the strongest left out is Ce–Ce −0.45 (1 at 6.18 Å, opposed).", "All of one atom's couplings add up to: Ce +10.2 meV. In such a sum each counts as positive where it favours this order. The model fades them out between 7 and 14 Å, and each sum is of the faded ones, though the chief couplings are given whole. In the model, parallel spins lie 12 meV per spin above this order, with the structure held.", "In the model this order is stable against every small turn, so no spiral, canting or other order lies lower.", "In a classical Monte Carlo (UppASD) it orders at 29 K, against 40 K in mean field. Moments this small change their size as they turn, which the model leaves out, so the temperatures may be wrong by a factor of two or more. The Curie–Weiss temperature is −51 K.", "Magnons, by UppASD's linear spin-wave theory without anisotropy: their band is 45 meV wide, and long waves travel at 21 km/s in the fastest direction and 12 in the slowest. The higher magnons would be broadened by the electrons' spin flips."]}, "run_times": {"this_property": ["r²SCAN single point (20 atoms, 45 k-points, spin-polarised, light settings): 2.6 min on 4 vCPUs (AMD EPYC).", "r²SCAN single point with exchange couplings (20 atoms, 375 k-points, spin-polarised): 40 min on 32 vCPUs (AMD EPYC).", "UppASD, classical Heisenberg Monte Carlo temperature scan with the model's ground state and spin waves (4 spins and 284 couplings per cell, supercells of some thousands of spins): 19 s on 16 vCPUs (Intel Xeon).", "Together these used 22 vCPU-hours."]}}